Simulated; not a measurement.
{"formula": "ScTiRh", "space_group": "P4/nmm", "property": "electric field gradients and quadrupole couplings", "method": {"name": "r²SCAN", "program": "dft", "known_error": "In our tests on 74 crystals, none a known magnet or with a U, 83 quadrupole couplings lay typically 10% from the measured ones, but small ones can be far off, and in four salts with nearly degenerate d orbitals Fe's Mössbauer splittings were mostly 1.6 to 3 times too large."}, "notes": ["The gradients are for atoms at rest. Vzz is the tensor's principal value of largest size. A coupling is the size of eQVzz/h, for the isotope's tabulated quadrupole moment Q (Stone, IAEA, INDC(NDS)-0833, 2021).", "The gradients are those of the magnetic state, whose order, uneven filling of the orbitals or slight distortion can give a site a gradient or an asymmetry that the structure's symmetry forbids. Where it makes a site's atoms differ, the largest is given. An NQR line leaves out the hyperfine field of that order, which would split it.", "The remaining notes are on the crystal's structure and ground state.", "r²SCAN can give a metal moments that are too large, or that the real one lacks, and can choose the wrong order."], "caution": "Some of these results are doubtful; see the notes after them.", "values": {"sites": {"Sc": {"Vzz_1e21_V_per_m2": 0.97, "asymmetry": 0.0, "Vzz_axis": "along c", "isotope": "45Sc", "quadrupole_coupling_size_MHz": 5.15, "highest_NQR_line_MHz": 1.1}, "Ti": {"Vzz_1e21_V_per_m2": 0.9, "asymmetry": 0.0, "isotope": "49Ti", "quadrupole_coupling_size_MHz": 5.36, "highest_NQR_line_MHz": 1.15}, "Rh": {"Vzz_1e21_V_per_m2": -0.56, "asymmetry": 0.0}}}, "structure": {"origin_choice": 2, "cell": {"a": 3.133, "c": 10.463}, "sites": [["Sc", "2c", 0.25, 0.25, 0.1122], ["Ti", "2c", 0.25, 0.25, 0.4169], ["Rh", "2c", 0.25, 0.25, 0.7262]], "relaxed_in": "r²SCAN", "starting_structure": "a calculated one from the Alexandria database"}, "ground_state": {"method": "r²SCAN", "program": "dft", "energy_above_hull_meV_per_atom": 80, "magnetic_order": "ferromagnetic", "kind_of_order_is_decided_in_this_method": false}, "notes_on_the_results": {"notes": ["At Ti and Rh, a coarser mesh of k-points may change the gradient by up to a quarter, or by 0.04 × 10²¹ V/m² where it is small.", "The remaining notes are on the crystal's structure and ground state.", "The magnetic order is undecided, since a rougher run with opposed spins, which are slight within the atomic spheres, ended near or below parallel spins and wasn't followed up."]}, "run_times": {"this_property": ["r²SCAN single point with electric field gradients, 2 runs (6 atoms, spin-polarised): 27 s (1,800 k-points) and 28 s (3,920 k-points) on 16 vCPUs."]}}